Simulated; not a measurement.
{"formula": "RbSnGeCl5", "space_group": "C2/c", "property": "electric field gradients and quadrupole couplings", "method": {"name": "r²SCAN+rVV10", "program": "dft", "known_error": "In our tests on 74 crystals, 83 quadrupole couplings of various elements lay typically 10% from the measured ones, and within 25% four times in five, though small ones can be far off."}, "notes": ["The gradients are for atoms at rest. Vzz is the tensor's principal value of largest size. A coupling is the size of eQVzz/h, for the isotope's tabulated quadrupole moment Q (Stone, IAEA, INDC(NDS)-0833, 2021). A site's number counts its element's sites in the structure's order.", "Spin–orbit coupling is left out, which can move the gradients at and beside Sn. In our tests it moved some heavy elements' by next to nothing, and Bi's in Bi₂Se₃ by over half.", "The remaining notes are on the crystal's structure and ground state.", "The gap of a halide in r²SCAN+rVV10 is typically 25 to 35% too narrow, by our tests."], "values": {"sites": {"Rb": {"Vzz_1e21_V_per_m2": 2.87, "asymmetry": 0.04, "isotope": "87Rb", "quadrupole_coupling_size_MHz": 9.28, "highest_NQR_line_MHz": 4.64}, "Sn": {"Vzz_1e21_V_per_m2": 8.78, "asymmetry": 0.44}, "Ge": {"Vzz_1e21_V_per_m2": -6.01, "asymmetry": 0.29, "isotope": "73Ge", "quadrupole_coupling_size_MHz": 28.5, "highest_NQR_line_MHz": 4.72}, "Cl1": {"Vzz_1e21_V_per_m2": 11.0, "asymmetry": 0.23, "Vzz_axis": "towards a neighbouring Sn", "isotope": "35Cl", "quadrupole_coupling_size_MHz": 21.7, "highest_NQR_line_MHz": 10.9}, "Cl2": {"Vzz_1e21_V_per_m2": 14.2, "asymmetry": 0.13, "Vzz_axis": "towards a neighbouring Ge", "isotope": "35Cl", "quadrupole_coupling_size_MHz": 28.0, "highest_NQR_line_MHz": 14.0}, "Cl3": {"Vzz_1e21_V_per_m2": -5.09, "asymmetry": 0.41, "Vzz_axis": "at 90° to its shortest bond (to Ge)", "isotope": "35Cl", "quadrupole_coupling_size_MHz": 10.1, "highest_NQR_line_MHz": 5.17}}}, "structure": {"cell": {"a": 10.068, "b": 11.134, "c": 9.807, "beta": 113.67}, "sites": [["Rb", "4e", 0, 0.0885, 0.25], ["Sn", "4c", 0.25, 0.25, 0], ["Ge", "4e", 0, 0.4939, 0.25], ["Cl", "4e", 0, 0.7973, 0.25], ["Cl", "8f", 0.0262, 0.3458, 0.0868], ["Cl", "8f", 0.216, 0.0131, 0.0878]], "relaxed_in": "r²SCAN+rVV10", "starting_structure": "a calculated one from the Alexandria database"}, "ground_state": {"method": "r²SCAN+rVV10", "program": "dft", "energy_above_hull_meV_per_atom": 95, "magnetic_order": "none"}, "notes_on_the_results": {"notes": ["By Löwdin's projections, Cl1's p orbital along the axis of Vzz holds 1.68 electrons, and the two across it 1.92 each on average; Cl2's p orbital along the axis of Vzz holds 1.61 electrons, and the two across it 1.91 each on average; Cl3's p orbital along the axis of Vzz holds 1.93 electrons, and the two across it 1.79 each on average. These counts move charge from anions to cations, so they compare only between sites with like neighbours, and to about 0.03 electron. In our tests such counts followed large changes of a gradient, but not always those of about 10%."]}, "run_times": {"this_property": ["r²SCAN+rVV10 single point with electric field gradients (16 atoms, 96 k-points): 13 s on 16 vCPUs (Intel Xeon).", "r²SCAN+rVV10 single point (16 atoms, 96 k-points): 8 s on 16 vCPUs (AMD EPYC).", "Together these used 5.6 vCPU-minutes."]}}